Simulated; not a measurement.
{"formula": "YbAlB4", "space_group": "Cmmm", "property": "relaxed structure and formation energy", "method": {"name": "r²SCAN", "program": "our DFT code", "known_error": "On alloys and other crystals with few anions or none in our tests, it missed measured formation enthalpies by 0.05 eV per atom and volumes by 1.5% on average."}, "notes": ["A learned potential took the relaxation's first steps, and DFT finished it. No distortion of lower symmetry was looked for, except any that an order of spins or orbitals brings, so the crystal may be unstable against one.", "The values with spin–orbit coupling rest on a further run, with no atom moved. All the others leave it out. In our tests on six compounds, our DFT code and VASP differed by 0.01 eV per atom on average in the coupling's effect on the formation energy.", "The hull is built from a list of measured and predicted phases of these elements, in the same method. Most of those were relaxed by a learned potential and then loosely by DFT, which in a few left the potential's cell as it was.", "The states at the Fermi level are averaged over about 0.1 eV.", "A label such as B1 counts that element's sites, in the structure's order.", "The formation energy is relative to fcc Yb, fcc Al and α-rhombohedral B.", "r²SCAN binds trivalent Yb too weakly, by about 0.6 eV for each Yb atom beyond its usual error, and divalent YbCl₂ by 0.4, in our tests against measurement. It also puts Yb's filled 4f levels too high, which narrows the gap of a compound of divalent Yb or closes it."], "values": {"formation_energy_eV_per_atom": -0.503, "energy_above_hull_meV_per_atom": 0, "cohesive_energy_eV_per_atom": 5.57, "band_gap_eV": 0.0, "states_at_fermi_level_per_eV_per_atom": 0.31, "unenhanced_sommerfeld_coefficient_mJ_per_K2_per_mol_of_atoms": 0.72, "density_g_per_cm3": 6.8, "volume_Å3_per_atom": 9.9, "magnetic_order": "none", "formation_energy_with_spin_orbit_eV_per_atom": -0.517, "band_gap_with_spin_orbit_eV": 0.0, "states_at_fermi_level_with_spin_orbit_per_eV_per_atom": 0.46, "dimensions_of_bonding": 3, "is_polar": false, "nearest_neighbours_Å": {"B–B": 1.73, "Al–B": 2.26, "Yb–B": 2.61}, "neighbours": {"Yb": "14 B at 2.61 to 2.72 Å, 4 Al (2 at 2.98 and 2 at 3.11 Å) and 2 Yb at 3.47 Å", "Al": "10 B (2 at 2.26, 4 at 2.31 and 4 at 2.35 Å), 1 Al at 2.67 Å and 4 Yb (2 at 2.98 and 2 at 3.11 Å)", "B1": "3 B (1 at 1.76 and 2 at 1.89 Å), 2 Al at 2.26 Å and 4 Yb at 2.69 Å", "B2": "3 B (1 at 1.73 and 2 at 1.75 Å), 4 Al at 2.35 Å and 2 Yb at 2.61 Å", "B3": "3 B (1 at 1.73, 1 at 1.75 and 1 at 1.89 Å), 2 Al at 2.31 Å and 4 Yb (2 at 2.70 and 2 at 2.72 Å)"}, "lowest_mixture_of_other_formulas": [{"formula": "YbB4", "space_group": "P4/mbm", "share_of_atoms": 0.833, "formation_energy_eV_per_atom": -0.585, "structure_is_from": "the Materials Project"}, {"formula": "Al", "share_of_atoms": 0.167}], "energy_above_that_mixture_meV_per_atom": -16}, "measured": ["Measurements find no magnetic order (quoted by Nevidomskyy and Coleman, arXiv:0811.3220, 2008).", "The measured valence of the f ion is 2.78, at 2 K, by x-ray emission spectroscopy, on a single crystal (Matsuda et al., arXiv:1308.1735, 2013).", "The measured superconducting critical temperature is 0.08 K (quoted by Matsumoto et al., arXiv:0908.1242, 2009).", "Measured: Sommerfeld coefficient 21.7 mJ/(K²·mol of atoms) (β).", "Measured: Sommerfeld coefficient 50 mJ/(K²·mol of atoms) (β).", "Measured: band gap 0 eV (β, a metal, no gap).", "Measured on YbAlB4 (Pbam): volume 9.93 Å³/atom (298 K, diffraction)."], "structure": {"cell": {"a": 7.324, "b": 9.351, "c": 3.469}, "sites": [["Yb", "4i", 0, 0.1994, 0], ["Al", "4g", 0.3175, 0, 0], ["B", "4h", 0.1201, 0, 0.5], ["B", "4j", 0, 0.4075, 0.5], ["B", "8q", 0.2226, 0.3401, 0.5]], "relaxed_in": "r²SCAN", "before_relaxation": {"source": "a calculated one from the Materials Project", "space_group": "Cmmm", "cell": {"a": 7.384, "b": 9.447, "c": 3.472}, "sites": [["Yb", "4i", 0, 0.1993, 0], ["Al", "4g", 0.3168, 0, 0], ["B", "4h", 0.1215, 0, 0.5], ["B", "4j", 0, 0.4081, 0.5], ["B", "8q", 0.2222, 0.3411, 0.5]]}}, "notes_on_the_results": {"notes": ["Another structure of this formula, a measured one (COD 4002012) in space group Pbam, lies 3 meV per atom below the crystal, which counts as a tie, and has nearly the same volume.", "The relaxed crystal is itself among the listed phases, one from the Materials Project, and the Materials Project or the COD lists a sample in its space group.", "Weak moments appear on a coarse mesh of k-points, but not on the finest."]}, "run_times": {"relaxation_and_ground_state": ["Our DFT code, r²SCAN single point, 14 runs (12 atoms): from 8 s (250 k-points, light settings) to 2.7 min (250 k-points, spin-polarised, light settings) on 4 vCPUs (AMD EPYC), summing to 17 min.", "Our DFT code, r²SCAN single point, 22 runs (spin-polarised): from 10 s (24 atoms, 144 k-points, light settings) to 2.3 min (12 atoms, 686 k-points) on 16 vCPUs (AMD EPYC), summing to 13 min.", "Our DFT code, r²SCAN relaxation (12 atoms, 300 k-points, spin-polarised, 7 steps): 1.9 min on 16 vCPUs (AMD EPYC).", "Our DFT code, r²SCAN single point with band energies (12 atoms, 384 k-points, bands at 322 k-points): 11 s on 16 vCPUs (AMD EPYC).", "Our DFT code, r²SCAN single point with density of states (12 atoms, 150 k-points, 1,200-point k-mesh for the density of states): 6 s on 16 vCPUs (AMD EPYC).", "Our DFT code, r²SCAN+SOC single point with density of states (12 atoms, 150 k-points, 1,200-point k-mesh for the density of states): 61 s on 16 vCPUs (AMD EPYC).", "Together these used 5.6 vCPU-hours."]}}